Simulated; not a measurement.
{"formula": "RhAs3", "space_group": "Im-3", "property": "relaxed structure and ground state", "method": {"name": "BEEF-vdW", "program": "VASP 6.6.1", "in_general": "The crystal is relaxed with density functional theory in VASP, a plane-wave PAW code, using BEEF-vdW, a nonlocal van der Waals functional that was trained on molecules, solids and surfaces, with spin. DFT starts from a learned potential's guess (PET-MAD or PET-OMat) where that lies near the starting structure, and from the starting structure too where the guess goes far. A few collinear magnetic orders are tried wherever a moment survives, and the relaxation keeps the starting symmetry unless such an order lowers it. All this is at 0 K, for perfectly ordered crystals, without zero-point energy, spin–orbit coupling or a Hubbard U. VASP gives the energies, forces and stresses, and our own optimiser moves the atoms and the cell, with the stress corrected for the finite cutoff."}, "structure": {"cell": {"a": 8.623}, "sites": [["Rh", "8c", 0.25, 0.25, 0.25], ["As", "24g", 0, 0.1459, 0.349]], "relaxed_in": "BEEF-vdW", "starting_structure": "a measured one from the Crystallography Open Database", "before_relaxation": {"space_group": "Im-3", "cell": {"a": 8.451}, "sites": [["Rh", "8c", 0.25, 0.25, 0.25], ["As", "24g", 0, 0.1459, 0.3483]]}}, "values": {"volume_Å3_per_atom": 20.04, "density_g_per_cm3": 6.79, "formation_energy_eV_per_atom": -0.352, "band_gap_eV": 0.0, "magnetic_order": "none"}, "measured": ["Measured at an unlisted temperature: a = 8.451 Å (Acta Chemica Scandinavica A 28, 99, 1974; COD 9015095). The relaxed volume is 6.2% larger. In the measured cell, the relaxed fractional coordinates put every atom within 0.01 Å of its measured place."], "notes_on_the_results": {"notes": ["Relaxed RhAs₃: space group Im-3, 16 atoms in the primitive cell, 20.04 Å³ per atom, 6.79 g/cm³", "Neighbours: Rh has 6 As at 2.49 Å [RhAs₆ octahedron, angles 84 to 96°]. As has 2 Rh at 2.49 Å and 2 As at 2.52 and 2.60 Å.", "Formation energy: −0.352 eV per atom, from fcc Rh (space group Fm-3m) and grey As (space group R-3m).", "Magnetism: no moments survive from a start with parallel spins.", "Band gap (BEEF-vdW): none, as the valence and conduction bands overlap, by at least 0.06 eV. The density of states at the Fermi level, averaged over about 0.1 eV, is under 0.02 per eV per atom."]}, "run_times": {"this_calculation": ["VASP, BEEF-vdW single point, 2 runs (16 atoms): 70 s (3×3×3 k-mesh, spin-polarised, light settings) and 1.8 min (6×6×6 k-mesh) on 32 vCPUs (AMD EPYC).", "The learned potential PET-OMat, finite-difference Hessian to precondition DFT's relaxation (16 atoms): 10 s on 4 vCPUs (AMD EPYC).", "VASP, BEEF-vdW relaxation (16 atoms, 4×4×4 k-mesh, 3 steps): 2.4 min on 32 vCPUs (AMD EPYC).", "VASP, BEEF-vdW single point with band energies (16 atoms, 6×6×6 k-mesh, bands at 146 k-points): 7.1 min on 32 vCPUs (AMD EPYC).", "Together these used 6.7 vCPU-hours."]}}